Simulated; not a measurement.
{"reaction": "Al(NEt2)3 + NH3 → Al(NH2)(NEt2)2 + HNEt2", "what": "Exchange of NEt2 in tris(diethylamido)aluminium with NH3, in the gas", "ligands": {"NEt2": "diethylamido", "NH2": "amido"}, "about": "Each species is calculated as one uncharged molecule in vacuum, in its lowest form found, whatever its form in a real solid, liquid or vapour. Molecules are chosen to fill series, and some have never been made.", "series": ["Exchange of NEt2 in M(NEt2)3 with NH3, in the gas", "Exchange of X in AlX3 with NH3, in the gas", "Exchange of NEt2 in Al(NEt2)3 with a co-reactant, in the gas"], "method": {"program": "The DFT code, in Gaussian basis sets, with all electrons and scalar relativity (X2C).", "structures": "Shapes, conformers and spins were searched with the learned potential OrbMol-v2. The lowest few of each spin were then relaxed in PBE0-D3(BJ), which also gave the harmonic vibrations. That used x2c-TZVPPall on C and H, and the energies' basis on other atoms.", "energies": "Single points on those structures, each with a search for lower electronic states, in x2c-TZVPPall (quadruple zeta from K on) with added diffuse functions, and with no counterpoise correction. Open shells are unrestricted, and so is a singlet where that lowers it. Each species has the spin that is lowest in ωB97M-V, which is the main method. ωB97M(2) is a double hybrid.", "CCSD(T)": "On restricted Hartree–Fock orbitals, in x2c-TZVPPall, plus MP2's change on going to x2c-QZVPPall with added diffuse functions. Hf to Hg instead have cc-pwCVTZ-PP and cc-pwCVQZ-PP, with core potentials. The valence is correlated, with any shells just under it, and the rest is frozen. It isn't extrapolated to a complete basis.", "thermal_terms": "An ideal gas at 1 bar, of rigid rotors with PBE0-D3(BJ)'s unscaled harmonic vibrations. The entropy of modes under about 100 cm⁻¹ is damped by Grimme's formula. Only one conformer counts, so entropies and free energies of floppy molecules are rough. All the methods share these terms, and the spin–orbit shift.", "charges_and_bond_orders": "Intrinsic charges and spin populations come from the DFT code's own form of intrinsic atomic orbitals, and bond orders are Wiberg–Mayer indices in similar orbitals.", "spin_orbit_coupling": "Only degenerate radicals' first-order lowering is counted, from their PBE0 orbitals, or for a free atom from the DFT code's built-in PBE atom."}, "check_against_measurements": "This reaction counts as unchecked, as the check had too few cases like it. On 30 measured exchange enthalpies (nearly all the mean, per ligand, of replacing all of a centre's halides, methyls or hydrides with HF or water), ωB97M-V is off by a mean of 5 kJ/mol (11%), and passes the marks that were set beforehand.", "check_of_the_search": "Of 139 random reactions that were searched again, with 2.5 times the effort and other random starts, 0 of 263 species and 2 of 32 saddles came out over 4 kJ/mol lower. The largest fall in a barrier was 41 kJ/mol (13%). The reaction enthalpies moved by a mean of 0.1 kJ/mol (0.04%). That leaves out 1 whose repeat hadn't ended.", "products_less_reactants": {"enthalpy_at_298_K_kJ_per_mol": {"ωB97M-V": -4.3, "PBE0-D3(BJ)": -5.8, "r²SCAN-D4": -6.6, "ωB97M(2)": -4.1, "CCSD(T)": -2.6}, "agreement": "The 5 values leave its sign open, as at least one is within 4 kJ/mol of zero. They span 4 kJ/mol, or 92% of ωB97M-V's.", "its_parts_kJ_per_mol": {"ωB97M-V electronic energy": -3.7, "spin–orbit shift": 0.0, "PBE0-D3(BJ) zero-point energy": 1.6, "heating to 298 K": -2.1}, "PBE0-D3(BJ)_entropy_at_298_K_J_per_mol_K": 55, "ωB97M-V_Gibbs_energy_at_1_bar_kJ_per_mol": {"298 K": -21, "500 K": -33, "700 K": -45}, "D3(BJ)_dispersion's_part_of_PBE0's_value_kJ_per_mol": 19.3}, "barrier": {"path": "One step, in the reactant's spin, in which one molecule of the co-reactant binds to the centre, and passes a hydrogen to the leaving ligand's donor atom. No other mechanism was searched, and one may be faster. Any complex of the two reactants isn't calculated here. Where a Lewis acid meets a base such as NH3 or H2O, the barrier from their complex can be higher by 100 kJ/mol or more.", "search": "It's the lowest found in 48 tries with the learned potential OrbMol-v2, refined in PBE0-D3(BJ). Only the potential's own saddle, which lies close by, was followed downhill to both sides.", "check_against_measurements": "This kind of step is unchecked, as the check had no such case. A check on 9 measured activation energies (of β-hydride elimination from alkyls of B, Al and Ga, and of the decay of SiH4, Si2H6 and GeH4) missed its marks, as only 5 gave a saddle in PBE0. With ωB97M-V added for such saddles, 9 of the same cases give one, and ωB97M-V is off by a mean of 10 kJ/mol (6.3%), and most on Si2H6, whose saddle lies under its products. Its changes between like molecules are 83% off, and too few are clear for a verdict.", "notes": ["The saddle lies below the separate reactants, which first bind to each other.", "In enthalpy the saddle lies below the separate products, so parting those takes more than this barrier."], "from_the_separate_reactants_to_the_saddle_without_tunnelling": {"enthalpy_at_298_K_kJ_per_mol": {"ωB97M-V": -30.0, "PBE0-D3(BJ)": -41.2, "r²SCAN-D4": -43.0, "ωB97M(2)": -27.0}, "agreement": "The 4 values agree on its sign. They span 16 kJ/mol, or 53% of ωB97M-V's.", "its_parts_kJ_per_mol": {"ωB97M-V electronic energy": -23.6, "spin–orbit shift": 0.0, "PBE0-D3(BJ) zero-point energy": -0.3, "heating to 298 K": -6.2}, "PBE0-D3(BJ)_entropy_at_298_K_J_per_mol_K": -172, "ωB97M-V_Gibbs_energy_at_1_bar_kJ_per_mol": {"298 K": 21, "500 K": 55, "700 K": 88}, "D3(BJ)_dispersion's_part_of_PBE0's_value_kJ_per_mol": -20.0}, "saddle_in_PBE0-D3(BJ)": {"imaginary_wavenumber_cm⁻¹": 1314, "breaking": [{"bond": "N–H", "length_Å": 1.264, "order": 0.47}, {"bond": "Al–N", "length_Å": 1.956, "order": 0.51}], "forming": [{"bond": "N–H", "length_Å": 1.372, "order": 0.37}, {"bond": "Al–N", "length_Å": 1.949, "order": 0.5}], "moving_hydrogen's_intrinsic_charge_e": 0.3, "centre's_intrinsic_charge_e": 1.16, "atoms_Å": "Al 0.000 0.000 0.000; C 0.368 -1.682 -2.950; C 0.150 -2.490 -1.685; N -0.578 -1.746 -0.665; C -1.239 -2.613 0.300; C -0.293 -3.281 1.283; H -0.585 -1.419 -3.416; H 0.945 -2.260 -3.674; H 0.920 -0.765 -2.736; H 1.121 -2.840 -1.313; H -0.422 -3.394 -1.933; H -1.815 -3.379 -0.236; H -1.964 -2.015 0.859; H 0.438 -3.909 0.770; H 0.246 -2.526 1.860; H -0.842 -3.914 1.984; C -2.267 -0.397 3.304; C -1.904 0.490 2.119; N -0.532 0.391 1.680; C 0.461 0.698 2.687; C 0.401 2.120 3.229; H -1.733 -0.098 4.208; H -2.019 -1.441 3.103; H -3.336 -0.330 3.519; H -2.176 1.527 2.372; H -2.556 0.220 1.281; H 0.404 -0.002 3.535; H 1.448 0.539 2.242; H -0.542 2.321 3.743; H 0.501 2.846 2.418; H 1.207 2.293 3.945; C 3.696 -0.962 -1.228; C 2.719 -0.647 -0.102; N 1.726 0.358 -0.418; C 2.281 1.690 -0.454; C 1.250 2.744 -0.803; H 3.167 -1.333 -2.107; H 4.413 -1.724 -0.912; H 4.264 -0.080 -1.526; H 3.300 -0.345 0.788; H 2.211 -1.574 0.184; H 3.097 1.753 -1.186; H 2.738 1.948 0.519; H 0.843 2.577 -1.803; H 1.694 3.740 -0.781; H 0.417 2.737 -0.093; N -1.409 0.508 -1.247; H -1.361 -0.754 -1.200; H -2.241 0.981 -0.923; H -1.164 0.872 -2.157"}}, "rates": {"method": "Transition-state theory for this one path, with no tunnelling or recrossing, for a free precursor molecule in 100 Pa of the co-reactant. It's capped where the step or its reverse would outrun the collisions of hard spheres 5 Å across. Where the two bind by over about 90 kJ/mol, most of the precursor can be held as their complex, and reacts more slowly than this. It's the forward rate alone, in the high-pressure limit, so a small molecule at a reactor's pressure can be far slower, and a surface far faster. The rates aren't checked against measurements, and an error of 10 kJ/mol changes one 8-fold at 300 °C. The methods share their entropies, whose error can be tenfold too, and isn't in the spread.", "200 °C": {"log10_of_the_rate_per_s": {"ωB97M-V": 4.4, "PBE0-D3(BJ)": 5.6, "r²SCAN-D4": 5.8, "ωB97M(2)": 4.1}, "spread_across_methods_in_powers_of_ten": 1.8, "in_ωB97M-V": {"set_by": "the saddle", "ΔH_kJ_per_mol": -30, "log10_of_the_prefactor_of_exp(−ΔH/RT)_per_s": 1.1}}, "300 °C": {"log10_of_the_rate_per_s": {"ωB97M-V": 3.9, "PBE0-D3(BJ)": 5.0, "r²SCAN-D4": 5.1, "ωB97M(2)": 3.7}, "spread_across_methods_in_powers_of_ten": 1.5, "in_ωB97M-V": {"set_by": "the saddle", "ΔH_kJ_per_mol": -29, "log10_of_the_prefactor_of_exp(−ΔH/RT)_per_s": 1.3}}, "400 °C": {"log10_of_the_rate_per_s": {"ωB97M-V": 3.6, "PBE0-D3(BJ)": 4.5, "r²SCAN-D4": 4.6, "ωB97M(2)": 3.4}, "spread_across_methods_in_powers_of_ten": 1.2, "in_ωB97M-V": {"set_by": "the saddle", "ΔH_kJ_per_mol": -28, "log10_of_the_prefactor_of_exp(−ΔH/RT)_per_s": 1.5}}}, "species": [{"species": "Al(NEt2)3", "name": "tris(diethylamido)aluminium", "formula": "C12H30AlN3", "spin": "singlet", "starts_relaxed": {"by the learned potential": 48, "by DFT, until clearly higher": 2}, "in_PBE0-D3(BJ)": {"bonds_to_the_centre": [{"ligand": "NEt2", "count": 3, "distances_Å": {"Al–N": 1.786}, "bond_order": 0.85, "relaxed_force_constant_N_per_m": 357, "ligand's_intrinsic_charge_e": -0.37}], "angles_degrees": {"N–Al–N": [115, 119, 126]}, "centre's_charge_e": {"intrinsic": 1.12, "Bader": 2.43}, "dipole_moment_D": 0.24, "highest_filled_level_eV": -5.81, "orbital_gap_eV": 5.57, "zero_point_energy_kJ_per_mol": 1097.0, "entropy_at_298_K_J_per_mol_K": 647, "strongest_harmonic_infrared_bands_[cm⁻¹,km/mol]": [[1204, 264], [1244, 205], [2955, 242], [2965, 246], [3116, 192]], "atoms_Å": "Al 0.000 0.000 0.000; C -2.663 -0.309 -1.726; C -2.823 0.516 -0.466; N -1.564 0.846 0.161; C -1.652 1.972 1.069; C -2.452 1.701 2.336; H -2.055 0.224 -2.462; H -3.637 -0.514 -2.175; H -2.181 -1.266 -1.523; H -3.343 1.452 -0.719; H -3.498 -0.017 0.223; H -0.639 2.272 1.354; H -2.094 2.835 0.547; H -2.464 2.583 2.979; H -2.014 0.872 2.897; H -3.488 1.442 2.109; C 0.936 2.763 -1.319; C 1.746 2.310 -0.121; N 1.510 0.928 0.235; C 2.610 0.325 0.959; C 2.815 0.877 2.363; H 1.154 3.805 -1.560; H 1.175 2.153 -2.195; H -0.136 2.679 -1.131; H 1.548 2.994 0.720; H 2.814 2.431 -0.353; H 2.434 -0.753 1.027; H 3.543 0.451 0.388; H 1.916 0.732 2.968; H 3.037 1.946 2.345; H 3.647 0.373 2.860; C 0.936 -2.660 -2.532; C 1.331 -2.175 -1.144; N 0.218 -1.744 -0.320; C -0.646 -2.828 0.086; C -1.510 -2.486 1.283; H 0.417 -1.870 -3.081; H 0.273 -3.525 -2.483; H 1.819 -2.951 -3.105; H 1.881 -2.978 -0.629; H 2.030 -1.340 -1.249; H -1.298 -3.166 -0.734; H -0.020 -3.696 0.339; H -2.127 -3.340 1.567; H -0.890 -2.214 2.142; H -2.177 -1.648 1.073"}}, {"species": "NH3", "name": "ammonia", "formula": "H3N", "smiles": "N", "spin": "singlet"}, {"species": "Al(NH2)(NEt2)2", "name": "amidobis(diethylamido)aluminium", "formula": "C8H22AlN3", "spin": "singlet", "starts_relaxed": {"by the learned potential": 68, "by DFT, until clearly higher": 2}, "in_PBE0-D3(BJ)": {"bonds_to_the_centre": [{"ligand": "NH2", "count": 1, "distances_Å": {"Al–N": 1.773}, "bond_order": 0.91, "relaxed_force_constant_N_per_m": 376, "ligand's_intrinsic_charge_e": -0.41}, {"ligand": "NEt2", "count": 1, "distances_Å": {"Al–N": 1.779}, "bond_order": 0.85, "relaxed_force_constant_N_per_m": 372, "ligand's_intrinsic_charge_e": -0.39}, {"ligand": "NEt2", "count": 1, "distances_Å": {"Al–N": 1.793}, "bond_order": 0.81, "relaxed_force_constant_N_per_m": 346, "ligand's_intrinsic_charge_e": -0.38}], "angles_degrees": {"N–Al–N": [118, 121]}, "centre's_charge_e": {"intrinsic": 1.18, "Bader": 2.45}, "dipole_moment_D": 0.27, "highest_filled_level_eV": -5.79, "orbital_gap_eV": 5.5, "zero_point_energy_kJ_per_mol": 796.7, "entropy_at_298_K_J_per_mol_K": 561, "strongest_harmonic_infrared_bands_[cm⁻¹,km/mol]": [[716, 112], [1223, 185], [1260, 119], [2952, 289], [3123, 197]], "atoms_Å": "Al 0.000 0.000 0.000; N -1.340 1.001 0.588; H -1.348 1.595 1.400; H -2.229 1.050 0.119; C 2.839 2.072 1.665; C 1.805 0.994 1.958; N 1.556 0.088 0.857; C 2.676 -0.740 0.458; C 3.148 -1.719 1.522; H 2.548 2.656 0.789; H 3.825 1.646 1.472; H 2.937 2.751 2.515; H 2.110 0.444 2.858; H 0.862 1.480 2.221; H 3.529 -0.123 0.141; H 2.371 -1.305 -0.428; H 2.327 -2.366 1.841; H 3.534 -1.208 2.406; H 3.951 -2.349 1.132; C 0.961 0.621 -2.756; C 0.329 -0.756 -2.725; N -0.201 -1.071 -1.424; C -0.834 -2.362 -1.364; C -1.286 -2.703 0.042; H 0.228 1.393 -2.498; H 1.350 0.858 -3.747; H 1.795 0.690 -2.051; H 1.080 -1.504 -3.031; H -0.467 -0.804 -3.485; H -0.140 -3.144 -1.715; H -1.700 -2.405 -2.045; H -1.763 -3.683 0.079; H -2.008 -1.970 0.414; H -0.434 -2.727 0.730"}}, {"species": "HNEt2", "name": "diethylamine", "formula": "C4H11N", "smiles": "CCNCC", "spin": "singlet"}], "run_times": ["search over shapes, conformers and spins, with the learned potential OrbMol-v2, 4 runs (4 to 46 atoms): 11 to 903 s each on 4 vCPUs (AMD EPYC, Intel Xeon).", "PBE0-D3(BJ) relaxations and vibrations, in the DFT code, 2 runs (34 to 46 atoms): 253 to 680 s each on 16 vCPUs (AMD EPYC).", "single points in four functionals, with PBE0's charges and bond orders, in the DFT code, 3 runs (34 to 50 atoms): 167 to 669 s each on 16 vCPUs (AMD EPYC, Intel Xeon).", "PBE0-D3(BJ) relaxations and vibrations, in the DFT code, 2 runs (4 to 16 atoms): 7 to 40 s each on 4 vCPUs (AMD EPYC).", "single points in four functionals, with PBE0's charges and bond orders, in the DFT code, 2 runs (4 to 16 atoms): 15 to 66 s each on 4 vCPUs (AMD EPYC).", "CCSD(T) in a triple-zeta basis, and MP2 in a quadruple-zeta one, in the DFT code, 2 runs (34 to 46 atoms): 68 to 176 s each on one H200.", "CCSD(T) in a triple-zeta basis, and MP2 in a quadruple-zeta one, in the DFT code (4 atoms): 3 s on 4 vCPUs (AMD EPYC).", "CCSD(T) in a triple-zeta basis, and MP2 in a quadruple-zeta one, in the DFT code (16 atoms): 30 s on 16 vCPUs (AMD EPYC).", "search for the saddle point, with the learned potential OrbMol-v2 (50 atoms): 4,407 s on 4 vCPUs (AMD EPYC).", "PBE0-D3(BJ) saddle search and vibrations, in the DFT code (50 atoms): 602 s on 16 vCPUs (AMD EPYC)."]}